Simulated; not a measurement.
{"formula": "CaCdGe", "space_group": "P-62m", "property": "phonon spectrum", "method": {"name": "harmonic phonons by finite displacements in r²SCAN", "program": "Our DFT code for the forces and phonopy 4.13 for the interpolation, with our own scripts for the force constants and sums", "known_error": "In our tests on crystals that r²SCAN makes metals without moments, the entropy at 298 K was typically 2% from the measured one and at worst 13% too low (13 crystals), the highest optical frequency at Γ, without any longitudinal shift, typically 4% and at worst 14% (14), and the zone's boundary wasn't tested."}, "notes": ["The force constants are from frozen waves at 4 distinct wavevectors, on a superlattice that is at least 8 Å across.", "The electrons are smeared by 0.15 eV, which weakens any anomaly that comes from the Fermi surface.", "On a superlattice under 10 Å across the displacements may be off by 5% or more, since it has few of the long waves on which they rest.", "The sums over the modes are given whether or not the crystal survives to each temperature, and leave out anharmonicity, thermal expansion and the electrons' part.", "The k-points can move a metal's low modes far: in our tests a denser mesh raised one by half in one metal, and made a large imaginary one real in another.", "An instability that the Fermi surface causes between the calculated wavevectors could be missed, as could a weak one to a uniform strain.", "The Debye temperature is that of a Debye spectrum with the same mean frequency, and can lie far from the usual one, which rests on the sound waves.", "The dispersion's lines are in the reciprocal axes of the conventional cell, and run from Γ up to the wave that doubles the primitive cell. A point with * is interpolated, which is least sure for the lowest branches, and can make a real mode imaginary. On a superlattice under 10 Å across, a low mode with * can be off by half or more, as one was in our test of HfVGe."], "caution": "Some of these results are doubtful; see the notes after them.", "values": {"has_imaginary_modes": false, "highest_frequency_cm-1": 217, "optical_frequencies_at_gamma_cm-1": [79, 79, 81, 81, 89, 93, 111, 114, 129, 130, 130, 134, 134, 165, 165, 170, 173, 173, 181, 181, 189, 199, 199, 217], "frequencies_at_zone_boundary_cm-1": {"M": [59, 59, 61, 62, 74, 76, 90, 94, 98, 103, 110, 113, 128, 129, 132, 144, 153, 167, 171, 175, 180, 183, 190, 193, 196, 203, 215], "L": [60, 66, 68, 71, 76, 79, 81, 90, 93, 115, 122, 131, 134, 136, 149, 149, 157, 165, 166, 168, 171, 186, 192, 195, 199, 199, 201], "A": [70, 70, 71, 71, 87, 87, 87, 96, 101, 122, 122, 126, 133, 133, 138, 145, 145, 149, 164, 164, 166, 196, 196, 197, 204, 204, 205]}, "dispersion_cm-1": {"(ζ, 0, 0)": {"ζ = 0": [0, 0, 0, 79, 79, 81, 81, 89, 93, 111, 114, 129, 130, 130, 134, 134, 165, 165, 170, 173, 173, 181, 181, 189, 199, 199, 217], "ζ = 1/4*": [34, 35, 56, 75, 75, 77, 77, 92, 98, 109, 112, 121, 129, 129, 132, 136, 166, 166, 169, 171, 180, 185, 187, 187, 197, 200, 217], "ζ = 1/2": [59, 59, 61, 62, 74, 76, 90, 94, 98, 103, 110, 113, 128, 129, 132, 144, 153, 167, 171, 175, 180, 183, 190, 193, 196, 203, 215]}, "(ζ, ζ, 0)": {"ζ = 0": [0, 0, 0, 79, 79, 81, 81, 89, 93, 111, 114, 129, 130, 130, 134, 134, 165, 165, 170, 173, 173, 181, 181, 189, 199, 199, 217], "ζ = 1/3*": [63, 63, 66, 66, 67, 67, 96, 96, 100, 100, 108, 121, 121, 128, 128, 152, 152, 167, 168, 179, 179, 186, 186, 187, 198, 211, 211], "ζ = 1/2": [59, 59, 61, 62, 74, 76, 90, 94, 98, 103, 110, 113, 128, 129, 132, 144, 153, 167, 171, 175, 180, 183, 190, 193, 196, 203, 215]}, "(0, 0, ζ)": {"ζ = 0": [0, 0, 0, 79, 79, 81, 81, 89, 93, 111, 114, 129, 130, 130, 134, 134, 165, 165, 170, 173, 173, 181, 181, 189, 199, 199, 217], "ζ = 1/4*": [49, 49, 67, 74, 74, 84, 84, 96, 96, 112, 122, 128, 128, 135, 135, 145, 145, 146, 169, 172, 172, 194, 194, 196, 198, 198, 207], "ζ = 1/2": [70, 70, 71, 71, 87, 87, 87, 96, 101, 122, 122, 126, 133, 133, 138, 145, 145, 149, 164, 164, 166, 196, 196, 197, 204, 204, 205]}}, "density_of_states": {"bin_width_cm-1": 20, "percent_of_modes": [0, 1, 4, 17, 11, 8, 13, 11, 11, 18, 6]}, "mean_frequency_cm-1": 133, "mean_frequency_by_element_cm-1": {"Ca": 168, "Cd": 92, "Ge": 139}, "debye_temperature_of_the_mean_frequency_K": 255, "widest_gap_cm-1": 0, "zero_point_energy_meV_per_atom": 24.7, "vibrational_free_energy_meV_per_atom": {"50 K": 24, "100 K": 19, "200 K": -4, "298 K": -39, "600 K": -189, "1000 K": -448}, "vibrational_entropy_J_per_K_mol_atoms": {"50 K": 4.8, "100 K": 14.6, "200 K": 29.1, "298 K": 38.5, "600 K": 55.6, "1000 K": 68.3}, "isochoric_heat_capacity_J_per_K_mol_atoms": {"50 K": 9.6, "100 K": 18.3, "200 K": 22.9, "298 K": 24.0, "600 K": 24.7, "1000 K": 24.9}, "isochoric_specific_heat_at_298_K_J_per_g_K": 0.32, "mean_on_site_force_constant_N_per_m": {"Ca": 70, "Cd": 64, "Ge": 89}, "rms_displacement_along_one_axis_at_298_K_Å": {"Ca": 0.097, "Cd": 0.105, "Ge": 0.091}, "rms_displacement_along_one_axis_at_0_K_Å": {"Ca": 0.052, "Cd": 0.043, "Ge": 0.044}, "rms_displacement_by_axis_at_298_K_Å": {"Ca": {"c": 0.099, "perpendicular to c": 0.096}, "Cd": {"c": 0.116, "perpendicular to c": 0.1}, "Ge": {"c": 0.096, "perpendicular to c": 0.088}}}, "structure": {"cell": {"a": 7.305, "c": 4.472}, "sites": [["Ca", "3f", 0.4189, 0, 0], ["Cd", "3g", 0.7454, 0, 0.5], ["Ge", "1a", 0, 0, 0], ["Ge", "2d", "1/3", "2/3", 0.5]], "relaxed_in": "r²SCAN", "starting_structure": "a calculated one from the Materials Project"}, "ground_state": {"method": "r²SCAN", "program": "our DFT code", "energy_above_hull_meV_per_atom": 0, "magnetic_order": "none"}, "repeats": [{"of": "harmonic phonons", "report": ["VASP repeated the harmonic phonons with r²SCAN, on our DFT code's structure, at all its wavevectors.", "Stability of the harmonic phonons in r²SCAN: no mode is imaginary at the wavevectors that were calculated, and the interpolation finds none between them, though it can miss a weak instability to a uniform strain.", "At Γ the optical modes are at 78 (×2), 81 (×2), 89, 93, 111, 114, 128, 130 (×2), 134 (×2), 165 (×2), 170, 173 (×2), 181 (×2), 189, 199 (×2) and 217 cm⁻¹. No mode elsewhere is higher.", "On the zone's boundary, where a wave doubles the cell, the lowest mode at each point is 58 cm⁻¹ at M, 60 cm⁻¹ at L and 70 cm⁻¹ at A. The softest has 71% of its kinetic energy on Cd, 15% on Ge and 13% on Ca, and moves the atoms mostly along c. Cd moves furthest.", "The spectrum has no gap wider than 6 cm⁻¹.", "The mean frequency is 133 cm⁻¹. By element it is 168 for Ca, 91 for Cd and 138 for Ge. At 298 K the root-mean-square displacement along one axis, averaged over all directions, is 0.097 Å for Ca, 0.105 Å for Cd and 0.091 Å for Ge. On a superlattice under 10 Å across they may be off by 5% or more, since it has few of the long waves on which they rest.", "The zero-point energy is 24.7 meV per atom, and the vibrational free energy, with it, is −39 meV per atom at 298 K, −189 at 600 K and −448 at 1000 K. At 298 K the entropy is 38.5 and the heat capacity at constant volume 24.0 J/(K·mol of atoms), which is 96% of 3R. These leave out anharmonicity, thermal expansion and the electrons' part.", "For this check both codes moved the atoms by about 0.025 Å, and not the first run's 0.003, so our test by energy that the electrons kept their state is looser. VASP's energy at rest isn't tested, since the codes' energies can't be compared.", "VASP repeated the forces on our DFT code's structure."], "run_times": {"this_calculation": ["Our DFT code, r²SCAN single point, 28 runs: from 27 s (9 atoms, 360 k-points) to 2.2 min (18 atoms, 180 k-points) on 16 vCPUs, summing to 31 min.", "phonopy, phonon spectrum and thermal properties from given force constants (9 atoms): 2 s on 4 vCPUs (Intel Xeon)."]}}], "notes_on_the_results": {"notes": ["The zone's boundary is listed only where a wave doubles the cell. The softest mode there has 71% of its kinetic energy on Cd, 15% on Ge and 13% on Ca, and moves the atoms mostly along c. Cd moves furthest.", "The spectrum has no gap wider than 6 cm⁻¹.", "It's calculated as a metal, without LO–TO splitting, so if the real crystal has a gap, the top of each band of modes may be too low."]}, "run_times": {"this_property": ["Our DFT code, r²SCAN single point (9 atoms, 360 k-points): 41 s on 4 vCPUs (Intel Xeon).", "Our DFT code, r²SCAN single point, 28 runs: from 27 s (9 atoms, 360 k-points) to 2.8 min (18 atoms, 180 k-points) on 16 vCPUs, summing to 33 min.", "phonopy, phonon spectrum and thermal properties from given force constants (9 atoms): 2 s on 4 vCPUs (Intel Xeon).", "phonopy, phonon density of states from given force constants (9 atoms): 2 s on 4 vCPUs (Intel Xeon).", "phonopy, phonon dispersion from given force constants (9 atoms): 2 s on 4 vCPUs (Intel Xeon).", "Together these used 9.0 vCPU-hours."]}}